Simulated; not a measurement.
{"formula": "MnSO3", "space_group": "R-3", "property": "lattice thermal conductivity", "of": {"temperature_K": 600}, "method": {"name": "the phonons' Boltzmann equation with three-phonon, four-phonon and isotope scattering but none by spins, and wave-like tunnelling between branches, on forces from r²SCAN+U", "program": "The DFT code, phono3py 4.13 and FourPhonon 1.3, with our own scripts for the force constants", "known_error": "In our test of r²SCAN near 300 K on 7 crystals with such strongly damped phonons, it was typically a factor of 1.4 from the measured value, and mostly too low. None of those was a metal or a magnet, or held hydrogen."}, "notes": ["The conductivity is a mean over directions, for the perfect lattice as it is at 0 K, whether or not that survives to this temperature.", "The force constants were fitted to the forces in 24 randomly displaced supercells, with Born charges found by perturbation theory with PBEsol+U, on the crystal as relaxed in that, with a U of 3.9 eV on Mn.", "The forces are those of the antiferromagnetic state that was calculated, at 0 K. Heat that the spins carry is left out, and so is their scattering of phonons. That scattering would lower the lattice's part, above all where the spins are disordered. In our test at 300 K, MnF₂, MnO and MnTe, and NiO and Fe₂O₃ with a U, came out at 0.7 to 1.4 times their measured conductivities, but Cr₂O₃ at 3.4 times.", "The strongest bonds set the cubic forces' share, which says little of a loosely held atom.", "The carriers' medians are weighted by the heat that each mode carries, and that of the free path needn't be the product of the other two. These medians follow whichever modes still carry the heat, so more scattering can raise them.", "Branches are counted from the lowest at each wavevector.", "The phonons' mesh has 189 wavevectors, and a listed mode's share of the heat is that of all its equivalent wavevectors together. The modes nearest Γ also stand for the longer waves that the mesh misses, so their shares, and those of the lowest frequencies, depend on the mesh.", "Tunnelling between branches is in the conductivity, and is left out of the shares of the heat and of the medians.", "The grains' walls are taken to scatter every phonon. The values by axis within one grain have the bulk crystal's tunnelling.", "An element's sites are numbered in the order in which the structure lists them.", "The heat capacity and the diffusivity too are the vibrations' alone.", "Wavevectors q are in the reciprocal axes of the conventional cell. After ≡ comes the shortest equivalent one.", "The remaining notes are on the crystal's structure and ground state.", "In our tests on oxides of divalent Mn or Ni, the gap in r²SCAN with a U was mostly too narrow, by up to 1.8 eV.", "r²SCAN+U can choose the wrong magnetic order, or give one to a crystal that really has none."], "caution": "Some of these results are doubtful; see the notes after them.", "values": {"conductivity_W_per_m_K": 1.5, "conductivity_by_axis_W_per_m_K": {"a": 1.4, "b": 1.4, "c": 1.6}, "isotopically_pure_conductivity_W_per_m_K": 1.5, "conductivity_in_100_nm_grains_W_per_m_K": 1.4, "conductivity_by_axis_within_one_100_nm_grain_W_per_m_K": {"a": 1.3, "b": 1.3, "c": 1.5}, "frequency_below_which_heat_is_carried_in_100_nm_grains_cm-1": {"50%": 54, "90%": 168}, "percent_of_heat_by_the_lowest_three_branches_in_100_nm_grains": 78, "lattice_thermal_diffusivity_mm2_per_s": 0.52, "isochoric_heat_capacity_MJ_per_m3_K": 2.88, "heat_carriers": {"median_free_path_nm": 9.0, "median_speed_km_per_s": 3.0, "median_lifetime_ps": 2.7, "percent_of_heat_capacity_that_carries_half_the_heat": 0.63}, "frequency_below_which_heat_is_carried_cm-1": {"50%": 53, "90%": 153}, "percent_of_heat_by_frequency_cm-1": {"0 to 50": 41, "50 to 100": 43, "100 to 150": 6, "150 to 200": 3, "200 to 250": 2, "250 to 300": 1, "over 300": 4}, "percent_of_heat_by_branch": {"1": 33, "2": 26, "3": 21, "4": 2, "5": 2, "6": 1, "7 to 90": 16}, "modes_that_carry_the_most_heat": [{"branch": 1, "at": "q = (1/3, 0, 0)", "equivalent_wavevectors": 6, "frequency_cm-1": 26, "speed_km_per_s": 3.2, "lifetime_ps": 7.9, "percent_of_heat": 6.5}, {"branch": 3, "at": "q = (1/3, 0, 0)", "equivalent_wavevectors": 6, "frequency_cm-1": 52, "speed_km_per_s": 5.0, "lifetime_ps": 2.8, "percent_of_heat": 5.6}, {"branch": 2, "at": "q = (1/3, 0, 0)", "equivalent_wavevectors": 6, "frequency_cm-1": 30, "speed_km_per_s": 3.5, "lifetime_ps": 4.5, "percent_of_heat": 4.5}, {"branch": 3, "at": "q = (1/3, 0, 1/7)", "equivalent_wavevectors": 6, "frequency_cm-1": 57, "speed_km_per_s": 4.5, "lifetime_ps": 2.6, "percent_of_heat": 3.5}, {"branch": 1, "at": "q = (1/3, 0, 1/7)", "equivalent_wavevectors": 6, "frequency_cm-1": 35, "speed_km_per_s": 3.3, "lifetime_ps": 5.0, "percent_of_heat": 3.5}, {"branch": 3, "at": "q = (0, 0, 1/7)", "equivalent_wavevectors": 2, "frequency_cm-1": 32, "speed_km_per_s": 5.3, "lifetime_ps": 8.2, "percent_of_heat": 3.4}, {"branch": 2, "at": "q = (0, 1/3, 1/7)", "equivalent_wavevectors": 6, "frequency_cm-1": 29, "speed_km_per_s": 2.4, "lifetime_ps": 8.2, "percent_of_heat": 3.2}, {"branch": 3, "at": "q = (0, 1/3, 1/7)", "equivalent_wavevectors": 6, "frequency_cm-1": 66, "speed_km_per_s": 4.8, "lifetime_ps": 2.0, "percent_of_heat": 3.0}], "heat_capacity_weighted_anharmonic_linewidth_percent_of_frequency": 6.4, "cubic_forces_at_classical_thermal_displacements_percent_of_harmonic": 20, "four_phonon_percent_of_heat_carrying_phonons_scattering": 14, "tunnelling_percent_of_conductivity": 42}, "structure": {"cell": {"a": 12.96, "c": 8.009}, "sites": [["Mn", "18f", 0.0458, 0.2704, 0.0895], ["S", "18f", 0.0148, 0.1707, 0.6951], ["O", "18f", 0.0136, 0.7335, 0.3664], ["O", "18f", 0.0343, 0.8548, 0.1243], ["O", "18f", 0.0897, 0.8488, 0.7211]], "relaxed_in": "r²SCAN+U (U = 1.7 eV on Mn)", "starting_structure": "a measured one from the Crystallography Open Database"}, "ground_state": {"method": "r²SCAN+U", "program": "dft", "energy_above_hull_meV_per_atom": 89, "magnetic_order": "antiferromagnetic"}, "notes_on_the_results": {"notes": ["The conductivity would be 11% higher without four-phonon scattering, and unchanged in the relaxation-time approximation.", "Our own correction for the longest sound waves, which phono3py's mesh samples poorly, gives 10% of the conductivity.", "Tunnelling isn't calculated again for the mean values without four-phonon scattering, with one isotope of each element and in grains, but is held at 0.63 W/(m K).", "By the fitted force constants, the lowest optical mode at Γ is 85 cm⁻¹, with 66% of its kinetic energy on Mn, 23% on O (11% on O3) and 11% on S; and the lowest mode of the waves that double the cell, at q = (0, 1/2, 1) ≡ (1/2, 1/2, 0), is 45 cm⁻¹, with 42% of its kinetic energy on Mn, 35% on O (14% on O1 and 11% on O2) and 23% on S.", "At 600 K its phonons are strongly damped. Heat then also shifts their frequencies, which is left out, and can change the value by a third or more.", "A separate calculation of its harmonic spectrum, by frozen waves, found no imaginary mode at its own wavevectors."]}, "run_times": {"this_property": ["Drawing of randomly displaced supercells: 5 s on 4 vCPUs (AMD EPYC).", "r²SCAN+U single point, 28 runs (spin-polarised): from 37 s (180 atoms, 2 k-points) to 5.7 min (300 atoms, 4 k-points) on 16 vCPUs (AMD EPYC), summing to 44 min.", "PBEsol+U single point, 2 runs (60 atoms, spin-polarised): 11 s (3×3×3 k-mesh) and 20 s (54 k-points) on 16 vCPUs (AMD EPYC).", "PBEsol+U relaxation (60 atoms, 3×3×3 k-mesh, spin-polarised, 6 steps): 28 s on 16 vCPUs (AMD EPYC).", "PBEsol+U single point with band energies, 2 runs (60 atoms, 54 k-points, spin-polarised): 63 s (bands at 41 k-points) and 1.9 min (bands at 70 k-points) on 16 vCPUs (AMD EPYC).", "PBEsol+U DFPT permittivity and Born charges with their ground state (60 atoms, 3×3×3 k-mesh, spin-polarised): 24 min on 16 vCPUs (AMD EPYC).", "phono3py and FourPhonon, phonon Boltzmann transport with three-phonon scattering and randomly sampled four-phonon processes, after a fit of force constants to given forces (30 atoms, 189 three-phonon q-points): 5.9 min on 16 vCPUs (Intel Xeon).", "Together these used 21 vCPU-hours."]}}